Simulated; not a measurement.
{"molecule": "Ni(CO)2(CNMe)", "what": "How dicarbonyl(methyl isocyanide)nickel ionises, takes up an electron and breaks into ions, in the gas", "formula": "C4H3NNiO2", "ligands": {"CO": "carbonyl", "CNMe": "methyl isocyanide"}, "about": "Each species is calculated as one molecule in vacuum, in its lowest form found. Molecules are chosen to fill series, and some have never been made.", "series": ["The ions of M(CO)2(CNMe), in the gas", "The ions of Ni(CO)2L (L neutral), in the gas", "The ions of Ni(CO)ₙ(CNMe), in the gas", "Ions by the loss of CO from M(CO)2(CNMe), in the gas", "Ions by the loss of CO from Ni(CO)2L (L neutral), in the gas", "Ions by the loss of CO from Ni(CO)ₙ(CNMe), in the gas", "Ions by the loss of CNMe from M(CO)2(CNMe), in the gas", "Ions by the loss of L from Ni(CO)2L (L neutral), in the gas", "Ions by the loss of CNMe from Ni(CO)ₙ(CNMe), in the gas"], "method": {"program": "PySCF 2.15.1, with density fitting. Our own code converges most of its orbitals, by direct minimisation, moves the atoms, and does some of its sums in a faster order.", "structures": "Relaxed in ωB97X-D3(BJ) and def2-TZVP (def2-SVP on C and H past 12 atoms), with core potentials beyond Kr, and with diffuse s and p functions for an anion. Differences of its forces gave the harmonic vibrations. Hirshfeld's charges and spins rest on spherical, spin-restricted Hartree–Fock atoms in their ground configurations, with fractional fillings.", "search": "A neutral's shapes, conformers and spins were searched with the learned potential OrbMol-v2, and then with DFT. Each ion was relaxed in its likely spins, first in def2-SVP, from the neutral's structure, from forms that the potential proposed and, with up to 8 atoms, from stretched and bent ones. It's the lowest form that any start reached, even if its bonds changed. Other isomers weren't searched for, and may lie lower.", "energies": "Differences of single points on those structures, with all electrons and scalar relativity (X2C), in x2c-TZVPPall with diffuse s, p and d functions (on H, x2c-TZVPall with a diffuse s). Each electronic state is the lowest found in ωB97X-D3(BJ), and the other methods start from it. Open shells are unrestricted, and so is a singlet where that was found to lower it. The main method is ωB97M-V, whose VV10 term is added after convergence, and B2GP-PLYP is a double hybrid. Each species has the spin that is lowest in ωB97M-V, unless all three other functionals put another lower. PBE0, and r²SCAN more so, tend to spread a hole or an extra electron too widely, which makes such ions too stable. An anion counts only if it holds its electron, in ωB97M-V and at its own structure, since the energy of one that doesn't depends on the basis.", "CCSD(T)": "On BHandHLYP's determinant of the same state, in x2c-QZVPPall with diffuse s to f functions (on H, x2c-TZVPPall with diffuse s and p). The empty orbitals are cut to the natural ones with fillings over about 10⁻⁴, and MP2 adds the rest. The valence is correlated, with the outer core of groups 1 to 12 and the filled d shell of groups 13 and 14. It isn't extrapolated to a complete basis.", "shared_terms": "Every method's value includes the same spin–orbit shift, from two-component X2C with Boettger's screening, in a split-valence basis, with 30% exact and 70% non-collinear Slater exchange, whose spin part is scaled where a transition metal's spin would otherwise change. In tests that scaling itself lowered a state by up to 0.14 eV (2% of an ionisation energy), and which states had it isn't recorded. The shift can also miss much of a degenerate level's lowering, which matters most in small radicals of heavy metals. Adiabatic values and thresholds are for 0 K, with the same unscaled zero-point energies. Vertical ones have none. An affinity is positive where the anion lies below the neutral.", "neutrals_whose_search_was_refined_in_PBE0-D3(BJ)_in_dft": ["Ni(CO)2(CNMe)", "CO", "Ni(CO)2", "CNMe"]}, "checks_against_measurements": ["On 24 measured vertical ionisation energies of transition metals' compounds (d⁰ and d¹⁰ halides and oxides, metallocenes and two carbonyls), ωB97M-V is off by a mean of 0.22 eV (2.3%), which passes the limit of 5% that was set beforehand, as do its trends. It had no case like this one, so this counts as unchecked.", "On 23 measured adiabatic ionisation energies of transition metals' compounds (small oxides, carbonyls, Cp compounds and three monofluorides), ωB97M-V is off by a mean of 0.22 eV (2.9%), which passes the limit of 5% that was set beforehand, as do its trends. It had no case like this one, so this counts as unchecked.", "On 36 measured adiabatic electron affinities of transition metals' compounds (mostly oxides and carbonyls, with only two halides), ωB97M-V is off by a mean of 0.20 eV (9.8%), which passes the limit of 12% that was set beforehand, as do its trends. It had no case like this one, so this counts as unchecked.", "On 14 measured vertical detachment energies (two thirds of them of metal halides' closed-shell anions), ωB97M-V is off by a mean of 0.13 eV (2.7%), but that is too few to judge. It gave no value for 1 more. Its mean signed error is -2.0%, and its largest is 0.22 eV. Its differences between related molecules are 17% off, and 5 of the 5 that are clearly not zero have the right sign. The other methods' mean errors are PBE0-D3(BJ) 11.1% on 14, r²SCAN-D4 15.0% on 14, B2GP-PLYP-D3(BJ) 5.4% on 14, CCSD(T) 1.2% on 14.", "On 16 measured thresholds of dissociative ionisation (of halomethanes, three hydrides and three carbonyls), ωB97M-V is off by a mean of 0.25 eV (2.1%), which passes the limit of 3% that was set beforehand, as do its trends. It had no case like this one, so this counts as unchecked.", "Vertical affinities and the other thresholds have no check of their own."], "check_of_the_search": "120 of these molecules, of up to 25 atoms, were drawn at random and calculated again from other starts, with twice the search. Of 63 main-group ones, 59 kept their ionisation energies and adiabatic affinity within 0.05 eV (about 0.5% of an ionisation energy), and in 1 a value changed by over 0.2 eV or only one search found the ion. Of 57 with a transition metal, 54 kept their ionisation energies and adiabatic affinity within 0.05 eV (about 0.5% of an ionisation energy), and in none a value changed by over 0.2 eV or only one search found the ion.", "check_in_a_second_code": "Psi4 1.11 repeated ωB97M-V's single points for 56 small molecules drawn at random, from its own first guess and with no search for the electronic state. Of 99 adiabatic ionisation energies and affinities, 88 agree within 0.02 eV (about 0.2% of an ionisation energy, or 1% of an affinity), and 9 differ by over 0.1 eV. In 8 of those Psi4's total energies are the higher, as they would be if it stopped in a higher state. The median difference is 0.3 meV. ", "doubts": ["Some of these results are doubtful; see the notes after them."], "ionisation": {"vertical_ionisation_energy": {"eV": {"ωB97M-V": 7.12, "PBE0-D3(BJ)": 7.29, "r²SCAN-D4": 7.8, "B2GP-PLYP-D3(BJ)": 8.95, "CCSD(T)": 7.72}, "agreement": "They agree on its sign, and span 1.83 eV (26% of ωB97M-V's).", "of_which_eV": {"spin–orbit": -0.01}}, "adiabatic_ionisation_energy": {"eV": {"ωB97M-V": 6.52, "PBE0-D3(BJ)": 6.77, "r²SCAN-D4": 7.52, "B2GP-PLYP-D3(BJ)": 8.51, "CCSD(T)": 7.15}, "agreement": "They agree on its sign, and span 1.99 eV (31% of ωB97M-V's).", "of_which_eV": {"zero-point": -0.01, "spin–orbit": 0.0}}, "the_ion's_relaxation_from_the_neutral's_structure_in_ωB97M-V_eV": -0.61, "the_orbital_that_is_emptied_in_ωB97M-V": {"percent_on": {"Ni 3d": 78, "C 2p": 7}, "rms_radius_Å": 1.2, "without_that_electron_it_is_a": "doublet"}}, "attachment": {"vertical_electron_affinity": {"eV": {"ωB97M-V": 0.03, "PBE0-D3(BJ)": 0.3, "r²SCAN-D4": 0.49, "B2GP-PLYP-D3(BJ)": -0.04, "CCSD(T)": 0.13}, "agreement": "They leave its sign open, as one is within 0.05 eV of zero, and span 0.53 eV.", "of_which_eV": {"spin–orbit": 0.0}}, "adiabatic_electron_affinity": {"eV": {"ωB97M-V": 0.4, "PBE0-D3(BJ)": 0.68, "r²SCAN-D4": 0.97, "B2GP-PLYP-D3(BJ)": 0.52, "CCSD(T)": 0.57}, "agreement": "They agree on its sign, and span 0.57 eV (142% of ωB97M-V's).", "of_which_eV": {"zero-point": 0.03, "spin–orbit": 0.0}}, "anion's_vertical_detachment_energy": {"eV": {"ωB97M-V": 1.0, "PBE0-D3(BJ)": 1.25, "r²SCAN-D4": 1.41, "B2GP-PLYP-D3(BJ)": 1.02, "CCSD(T)": 1.04}, "agreement": "They agree on its sign, and span 0.41 eV (41% of ωB97M-V's).", "of_which_eV": {"spin–orbit": 0.0}}, "the_ion's_relaxation_from_the_neutral's_structure_in_ωB97M-V_eV": -0.34, "the_extra_electron's_orbital_in_the_relaxed_anion_in_ωB97M-V": {"percent_on": {"C 2p": 66, "O 2p": 10, "N 2p": 8, "beyond the free atoms' filled and partly filled shells": 10}, "rms_radius_Å": 2.4, "without_that_electron_it_is_a": "singlet"}}, "breaking": {"a_threshold_is": "The least energy that an electron has to bring, for two parts at rest in their lowest forms. An ion can appear later than that, since no barrier or rate of breaking is calculated, and attachment happens only at the molecule's resonances, which aren't calculated either. A negative threshold means that the step gives out energy. To break a bond into neutrals or an ion pair, an electron usually has to excite the molecule first, which can take several eV more than the energy given. Only the breaks that are listed were calculated, and another, such as one within a ligand or the loss of H2 or HX, may need less.", "breaks": [{"parts": [{"species": "Ni(CO)(CNMe)", "name": "carbonyl(methyl isocyanide)nickel", "spins": {"Ni(CO)(CNMe)": "singlet", "Ni(CO)(CNMe)⁺": "doublet", "Ni(CO)(CNMe)⁻": "doublet"}, "in_ωB97M-V_eV": {"adiabatic ionisation energy": 6.12, "adiabatic electron affinity": 0.28}}, {"species": "CO", "name": "carbon monoxide", "spins": {"CO": "singlet", "CO⁺": "doublet"}, "in_ωB97M-V_eV": {"adiabatic ionisation energy": 14.21}, "notes": ["No form of CO⁻ was found that holds its electron and lies less than 1 eV above CO, in ωB97X-D3(BJ) and without zero-point energy."]}], "thresholds": [{"bond dissociation energy at 0 K": "Ni(CO)2(CNMe) → Ni(CO)(CNMe) + CO", "eV": {"ωB97M-V": 1.23, "PBE0-D3(BJ)": 1.43, "r²SCAN-D4": 1.78, "B2GP-PLYP-D3(BJ)": 1.74, "CCSD(T)": 1.36}, "agreement": "They agree on its sign, and span 0.55 eV (45% of ωB97M-V's).", "of_which_eV": {"zero-point": -0.08, "spin–orbit": 0.0}}, {"dissociative ionisation": "e⁻ + Ni(CO)2(CNMe) → Ni(CO)(CNMe)⁺ + CO + 2 e⁻", "eV": {"ωB97M-V": 7.35, "PBE0-D3(BJ)": 7.78, "r²SCAN-D4": 8.81, "B2GP-PLYP-D3(BJ)": 9.57, "CCSD(T)": 8.17}, "agreement": "They agree on its sign, and span 2.22 eV (30% of ωB97M-V's).", "of_which_eV": {"zero-point": -0.06, "spin–orbit": -0.01}, "dissociation_energy_of_Ni(CO)2(CNMe)⁺_into_these_in_ωB97M-V_eV": 0.83}, {"dissociative ionisation": "e⁻ + Ni(CO)2(CNMe) → Ni(CO)(CNMe) + CO⁺ + 2 e⁻", "eV": {"ωB97M-V": 15.45, "PBE0-D3(BJ)": 15.41, "r²SCAN-D4": 15.61, "B2GP-PLYP-D3(BJ)": 15.76, "CCSD(T)": 15.36}, "agreement": "They agree on its sign, and span 0.40 eV (3% of ωB97M-V's).", "of_which_eV": {"zero-point": -0.08, "spin–orbit": 0.0}, "dissociation_energy_of_Ni(CO)2(CNMe)⁺_into_these_in_ωB97M-V_eV": 8.93}, {"dissociative attachment": "e⁻ + Ni(CO)2(CNMe) → Ni(CO)(CNMe)⁻ + CO", "eV": {"ωB97M-V": 0.95, "PBE0-D3(BJ)": 0.96, "r²SCAN-D4": 1.12, "B2GP-PLYP-D3(BJ)": 1.95, "CCSD(T)": 1.22}, "agreement": "They agree on its sign, and span 1.00 eV (105% of ωB97M-V's).", "of_which_eV": {"zero-point": -0.13, "spin–orbit": 0.0}, "dissociation_energy_of_Ni(CO)2(CNMe)⁻_into_these_in_ωB97M-V_eV": 1.35}, {"ion pair": "e⁻ + Ni(CO)2(CNMe) → Ni(CO)(CNMe)⁻ + CO⁺ + e⁻", "eV": {"ωB97M-V": 15.16, "PBE0-D3(BJ)": 14.94, "r²SCAN-D4": 14.95, "B2GP-PLYP-D3(BJ)": 15.97, "CCSD(T)": 15.22}, "agreement": "They agree on its sign, and span 1.03 eV (7% of ωB97M-V's).", "of_which_eV": {"zero-point": -0.12, "spin–orbit": 0.0}}]}, {"parts": [{"species": "Ni(CO)2", "name": "dicarbonylnickel", "spins": {"Ni(CO)2": "singlet", "Ni(CO)2⁺": "doublet", "Ni(CO)2⁻": "doublet"}, "in_ωB97M-V_eV": {"adiabatic ionisation energy": 7.22, "adiabatic electron affinity": 0.46}}, {"species": "CNMe", "name": "methyl isocyanide", "spins": {"CNMe": "singlet", "CNMe⁺": "doublet", "CNMe⁻": "doublet"}, "in_ωB97M-V_eV": {"adiabatic ionisation energy": 11.43, "adiabatic electron affinity, to CNMe⁻ (as loosely held pieces)": -0.23}, "notes": ["CNMe⁻ has 1 stretched or broken N–C bond (3.40 Å). Without the long bond, its pieces are CN (Hirshfeld charge -0.92) and CH3 (Hirshfeld charge -0.08).", "In the search's def2-SVP, the lowest form with the neutral's bonds is a doublet 0.9 eV higher, which may not be a minimum."]}], "thresholds": [{"bond dissociation energy at 0 K": "Ni(CO)2(CNMe) → Ni(CO)2 + CNMe", "eV": {"ωB97M-V": 1.43, "PBE0-D3(BJ)": 1.6, "r²SCAN-D4": 1.85, "B2GP-PLYP-D3(BJ)": 1.94, "CCSD(T)": 1.67}, "agreement": "They agree on its sign, and span 0.51 eV (36% of ωB97M-V's).", "of_which_eV": {"zero-point": -0.07, "spin–orbit": 0.0}}, {"dissociative ionisation": "e⁻ + Ni(CO)2(CNMe) → Ni(CO)2⁺ + CNMe + 2 e⁻", "eV": {"ωB97M-V": 8.65, "PBE0-D3(BJ)": 9.11, "r²SCAN-D4": 10.16, "B2GP-PLYP-D3(BJ)": 10.93, "CCSD(T)": 9.54}, "agreement": "They agree on its sign, and span 2.28 eV (26% of ωB97M-V's).", "of_which_eV": {"zero-point": -0.06, "spin–orbit": -0.01}, "dissociation_energy_of_Ni(CO)2(CNMe)⁺_into_these_in_ωB97M-V_eV": 2.13}, {"dissociative ionisation": "e⁻ + Ni(CO)2(CNMe) → Ni(CO)2 + CNMe⁺ + 2 e⁻", "eV": {"ωB97M-V": 12.87, "PBE0-D3(BJ)": 12.79, "r²SCAN-D4": 12.91, "B2GP-PLYP-D3(BJ)": 13.2, "CCSD(T)": 12.93}, "agreement": "They agree on its sign, and span 0.41 eV (3% of ωB97M-V's).", "of_which_eV": {"zero-point": -0.06, "spin–orbit": 0.0}, "dissociation_energy_of_Ni(CO)2(CNMe)⁺_into_these_in_ωB97M-V_eV": 6.35}, {"dissociative attachment": "e⁻ + Ni(CO)2(CNMe) → Ni(CO)2⁻ + CNMe", "eV": {"ωB97M-V": 0.97, "PBE0-D3(BJ)": 0.93, "r²SCAN-D4": 1.07, "B2GP-PLYP-D3(BJ)": 3.23, "CCSD(T)": 1.29}, "agreement": "They agree on its sign, and span 2.30 eV (237% of ωB97M-V's).", "of_which_eV": {"zero-point": -0.09, "spin–orbit": 0.0}, "dissociation_energy_of_Ni(CO)2(CNMe)⁻_into_these_in_ωB97M-V_eV": 1.37}, {"dissociative attachment": "e⁻ + Ni(CO)2(CNMe) → Ni(CO)2 + CNMe⁻ (as loosely held pieces)", "eV": {"ωB97M-V": 1.66, "PBE0-D3(BJ)": 1.92, "r²SCAN-D4": 1.94, "B2GP-PLYP-D3(BJ)": 2.11, "CCSD(T)": 1.83}, "agreement": "They agree on its sign, and span 0.45 eV (27% of ωB97M-V's).", "of_which_eV": {"zero-point": -0.32, "spin–orbit": 0.0}, "dissociation_energy_of_Ni(CO)2(CNMe)⁻_into_these_in_ωB97M-V_eV": 2.06}, {"ion pair": "e⁻ + Ni(CO)2(CNMe) → Ni(CO)2⁺ + CNMe⁻ (as loosely held pieces) + e⁻", "eV": {"ωB97M-V": 8.88, "PBE0-D3(BJ)": 9.42, "r²SCAN-D4": 10.25, "B2GP-PLYP-D3(BJ)": 11.1, "CCSD(T)": 9.7}, "agreement": "They agree on its sign, and span 2.22 eV (25% of ωB97M-V's).", "of_which_eV": {"zero-point": -0.31, "spin–orbit": -0.01}}]}], "notes": ["In ωB97M-V the lowest dissociative ionisation here is e⁻ + Ni(CO)2(CNMe) → Ni(CO)(CNMe)⁺ + CO + 2 e⁻, at 7.35 eV. It's the lowest in the other methods too.", "In ωB97M-V the lowest dissociative attachment here is e⁻ + Ni(CO)2(CNMe) → Ni(CO)(CNMe)⁻ + CO, at 0.95 eV. Another is lower in PBE0-D3(BJ) and r²SCAN-D4."]}, "structures": [{"species": "Ni(CO)2(CNMe)", "spin": "singlet", "in_ωB97X-D3(BJ)": {"parts": [{"part": "Ni", "count": 1, "Hirshfeld_charge_e": -0.04}, {"part": "CO", "count": 2, "distances_Å": {"Ni–C": 1.788}, "Hirshfeld_charge_e": -0.05}, {"part": "CNMe", "count": 1, "distances_Å": {"Ni–C": 1.864}, "Hirshfeld_charge_e": 0.14}], "angles_degrees": {"C–Ni–C": [120]}, "zero_point_energy_eV": 1.725, "atoms_Å": "Ni 0.000 0.000 0.000; C 0.300 -0.300 -1.737; O 0.462 -0.485 -2.850; C -1.627 0.491 0.556; O -2.674 0.803 0.881; C 1.385 -0.199 1.231; N 2.249 -0.325 1.998; C 3.308 -0.481 2.933; H 2.937 -0.991 3.823; H 3.688 0.502 3.214; H 4.112 -1.066 2.486"}}, {"species": "Ni(CO)2(CNMe)⁺", "spin": "doublet", "⟨S²⟩_in_ωB97M-V": 0.76, "starts_relaxed": {"by the learned potential": 26, "by DFT": 2}, "in_ωB97X-D3(BJ)": {"parts": [{"part": "Ni", "count": 1, "Hirshfeld_charge_e": 0.24, "Hirshfeld_spin": 0.91}, {"part": "CO", "count": 1, "distances_Å": {"Ni–C": 1.946}, "Hirshfeld_charge_e": 0.19, "Hirshfeld_spin": 0.02}, {"part": "CO", "count": 1, "distances_Å": {"Ni–C": 1.934}, "Hirshfeld_charge_e": 0.21, "Hirshfeld_spin": 0.03}, {"part": "CNMe", "count": 1, "distances_Å": {"Ni–C": 1.962}, "Hirshfeld_charge_e": 0.35, "Hirshfeld_spin": 0.04}], "angles_degrees": {"C–Ni–C": [102, 105, 154]}, "zero_point_energy_eV": 1.719, "atoms_Å": "Ni 0.000 0.000 0.000; C -0.163 1.937 -0.095; O -0.233 3.053 -0.134; C -1.539 -0.568 -1.025; O -2.432 -0.883 -1.620; C 1.617 -0.309 1.066; N 2.563 -0.500 1.688; C 3.744 -0.742 2.464; H 3.672 -0.175 3.391; H 4.610 -0.417 1.887; H 3.808 -1.808 2.675"}}, {"species": "Ni(CO)2(CNMe)⁻", "spin": "doublet", "⟨S²⟩_in_ωB97M-V": 0.78, "starts_relaxed": {"by the learned potential": 26, "by DFT": 3}, "in_ωB97X-D3(BJ)": {"parts": [{"part": "Ni", "count": 1, "Hirshfeld_charge_e": -0.19, "Hirshfeld_spin": 0.07}, {"part": "CO", "count": 2, "distances_Å": {"Ni–C": 1.76}, "Hirshfeld_charge_e": -0.23, "Hirshfeld_spin": 0.2}, {"part": "CNMe", "count": 1, "distances_Å": {"Ni–C": 1.812}, "Hirshfeld_charge_e": -0.34, "Hirshfeld_spin": 0.53}], "angles_degrees": {"C–Ni–C": [120, 121]}, "zero_point_energy_eV": 1.691, "atoms_Å": "Ni 0.000 0.000 0.000; C 1.108 -0.312 -1.332; O 1.817 -0.531 -2.221; C -1.738 -0.175 -0.215; O -2.877 -0.304 -0.378; C 0.657 0.471 1.622; N 1.099 0.760 2.719; C 1.475 -0.151 3.785; H 2.530 -0.009 4.041; H 1.317 -1.198 3.495; H 0.883 0.062 4.681"}}], "notes_on_the_results": {"doubts": ["ωB97M-V is 0.89 eV from CCSD(T) for e⁻ + Ni(CO)2(CNMe) → Ni(CO)2⁺ + CNMe + 2 e⁻ (and over 0.35 eV for the vertical ionisation energy, the adiabatic ionisation energy and 2 more thresholds), so the main value is unsure.", "CCSD(T) is unsure, since its triples move it by 1.44 eV for e⁻ + Ni(CO)2(CNMe) → Ni(CO)2⁺ + CNMe + 2 e⁻ (and over 0.6 eV for the vertical ionisation energy, the adiabatic ionisation energy and 2 more thresholds).", "The double hybrid lies 2.17 eV outside the other functionals' range for e⁻ + Ni(CO)2(CNMe) → Ni(CO)2⁻ + CNMe (and over 0.6 eV for the adiabatic ionisation energy, the vertical ionisation energy and 5 more thresholds). Either side may be wrong, as where one determinant describes a species badly.", "In the reference determinant of CCSD(T), Ni(CO)(CNMe)⁻ is a mixture of spins (⟨S²⟩ is 1.22, against 0.75 for a pure doublet), which makes CCSD(T) and B2GP-PLYP-D3(BJ) less sure.", "In the reference determinant of CCSD(T), Ni(CO)2⁻ is a mixture of spins (⟨S²⟩ is 1.10, against 0.75 for a pure doublet), which makes CCSD(T) and B2GP-PLYP-D3(BJ) less sure.", "In B2GP-PLYP-D3(BJ), Ni(CO)2(CNMe)⁺ at the neutral's structure slid away from the electronic state that it started in."]}, "run_times": ["ωB97X-D3(BJ) relaxations of a neutral species, with its vibrations, and its single points in four functionals and with spin–orbit coupling, and its ions at that structure, its Hartree–Fock orbitals and its dipole in small fields, in PySCF (11 atoms): 1,076 s on 8 vCPUs (Intel Xeon).", "CCSD(T) in a quadruple-zeta basis, in PySCF, 6 runs (11 atoms): 1,075 to 7,573 s each on 32 vCPUs (AMD EPYC).", "search over the ions' shapes, conformers and spins, with the learned potential OrbMol-v2, 4 runs (5 to 11 atoms): 16 to 62 s each on 4 vCPUs (AMD EPYC, Intel Xeon).", "ωB97X-D3(BJ) relaxations of a cation, with its vibrations, and its single points in four functionals and with spin–orbit coupling, in PySCF (11 atoms): 1,555 s on 8 vCPUs (AMD EPYC).", "ωB97X-D3(BJ) relaxations of an anion, with its vibrations, and its single points in four functionals and with spin–orbit coupling, in PySCF (11 atoms): 1,822 s on 8 vCPUs (Intel Xeon).", "search over shapes, conformers and spins, with the learned potential OrbMol-v2 (9 atoms): 22 s on 4 vCPUs (AMD EPYC).", "ωB97X-D3(BJ) relaxations of a neutral species, with its vibrations, and its single points in four functionals and with spin–orbit coupling, and its ions at that structure, its Hartree–Fock orbitals and its dipole in small fields, in PySCF, 4 runs (2 to 9 atoms): 21 to 1,001 s each on 4 vCPUs (AMD EPYC).", "CCSD(T) in a quadruple-zeta basis, in PySCF, 11 runs (5 to 9 atoms): 167 to 3,221 s each on 16 vCPUs (AMD EPYC, Intel Xeon).", "ωB97X-D3(BJ) relaxations of a cation, with its vibrations, and its single points in four functionals and with spin–orbit coupling, in PySCF, 4 runs (2 to 9 atoms): 26 to 1,891 s each on 4 vCPUs (AMD EPYC).", "ωB97X-D3(BJ) relaxations of an anion, with its vibrations, and its single points in four functionals and with spin–orbit coupling, in PySCF, 3 runs (5 to 9 atoms): 338 to 2,121 s each on 4 vCPUs (AMD EPYC).", "CCSD(T) in a quadruple-zeta basis, in PySCF, 5 runs (2 to 6 atoms): 7 to 83 s each on 4 vCPUs (AMD EPYC, Intel Xeon).", "ωB97X-D3(BJ) relaxations of an anion, in PySCF (2 atoms): 14 s on 4 vCPUs (AMD EPYC)."]}